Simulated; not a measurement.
{"formula": "TmH2", "space_group": "Fm-3m", "property": "Raman spectrum", "method": {"name": "harmonic modes at Γ, from force constants by perturbation theory in r²SCAN", "program": "Our DFT code, with our own scripts for the modes and their symmetries", "known_error": "In our tests on 8 metals, half of 23 measured Raman lines were met within 2.1%, but three were 13 to 15% off."}, "notes": ["The lines' areas aren't calculated.", "The k-points can move a metal's low modes far: in our tests a denser mesh raised one by half in one metal, and made a large imaginary one real in another.", "Our tests of these vibrations against measurement had no crystal with a partly filled 4f shell in the core.", "The remaining notes are on the crystal's structure and ground state.", "Tm is calculated as trivalent, with its 4f electrons held in the core, so their moment and levels are left out. Its PAW file is pslibrary's, regenerated with an added f projector that was set by agreement with VASP."], "caution": "Some of these results are doubtful; see the notes after them.", "structure": {"cell": {"a": 5.06}, "sites": [["Tm", "4a", 0, 0, 0], ["H", "8c", 0.25, 0.25, 0.25]], "relaxed_in": "r²SCAN", "starting_structure": "a measured one from the Crystallography Open Database"}, "values": {"lines_allowed_by_symmetry": 1, "strongest_line_cm-1": 1203, "strongest_line_percent_of_area": null, "strongest_line_efficiency_1e-9_per_cm_per_sr": null, "total_efficiency_1e-9_per_cm_per_sr": null, "lines": [{"frequency_cm-1": 1203, "symmetry": "T2g", "kinetic_energy_and_motion": "H 100%"}], "optical_modes_by_where_symmetry_allows_them": {"Raman": "T2g", "infrared": "T1u"}}, "ground_state": {"method": "r²SCAN", "program": "our DFT code", "energy_above_hull_meV_per_atom": 0, "magnetic_order_without_4f_moments": "none"}, "notes_on_the_results": {"notes": ["In r²SCAN the crystal has no gap, so any laser would be in resonance.", "A separate calculation of its harmonic spectrum, by frozen waves, found no imaginary mode at its own wavevectors."]}, "run_times": {"this_property": ["Our DFT code, r²SCAN DFPT Γ-point phonons with their ground state (3 atoms, 18×18×18 k-mesh): 23 s on 16 vCPUs (Intel Xeon)."]}}